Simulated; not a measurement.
{"formula": "Ru5AlGe4", "space_group": "P4/mmm", "property": "electric field gradients and quadrupole couplings", "method": {"name": "r²SCAN", "program": "our DFT code", "known_error": "In our tests on 74 crystals, 83 quadrupole couplings of various elements lay typically 10% from the measured ones, and within 25% four times in five, though small ones can be far off."}, "notes": ["The gradients are for atoms at rest. Vzz is the tensor's principal value of largest size. A coupling is the size of eQVzz/h, for the isotope's tabulated quadrupole moment Q (Stone, IAEA, INDC(NDS)-0833, 2021). A site's number counts its element's sites in the structure's order."], "structure": {"cell": {"a": 3.002, "c": 14.986}, "sites": [["Ru", "1a", 0, 0, 0], ["Ru", "2g", 0, 0, 0.1997], ["Ru", "2g", 0, 0, 0.3977], ["Al", "1d", 0.5, 0.5, 0.5], ["Ge", "2h", 0.5, 0.5, 0.1013], ["Ge", "2h", 0.5, 0.5, 0.3048]], "relaxed_in": "r²SCAN", "starting_structure": "a calculated one from the Alexandria database"}, "values": {"sites": {"Ru1": {"Vzz_1e21_V_per_m2": -0.16, "asymmetry": 0.0, "isotope": "101Ru", "quadrupole_coupling_size_MHz": 1.75, "highest_NQR_line_MHz": 0.526}, "Ru2": {"Vzz_1e21_V_per_m2": -1.0, "asymmetry": 0.0, "isotope": "101Ru", "quadrupole_coupling_size_MHz": 11.1, "highest_NQR_line_MHz": 3.33}, "Ru3": {"Vzz_1e21_V_per_m2": null}, "Al": {"Vzz_1e21_V_per_m2": 0.51, "asymmetry": 0.0, "Vzz_axis": "along c (towards a neighbouring Ge)", "isotope": "27Al", "quadrupole_coupling_size_MHz": 1.82, "highest_NQR_line_MHz": 0.547}, "Ge1": {"Vzz_1e21_V_per_m2": 0.2, "asymmetry": 0.0, "isotope": "73Ge", "quadrupole_coupling_size_MHz": 0.971, "highest_NQR_line_MHz": 0.162}, "Ge2": {"Vzz_1e21_V_per_m2": -0.7, "asymmetry": 0.0, "isotope": "73Ge", "quadrupole_coupling_size_MHz": 3.3, "highest_NQR_line_MHz": 0.551}}}, "ground_state": {"method": "r²SCAN", "program": "our DFT code", "energy_above_hull_meV_per_atom": 24, "magnetic_order": "none"}, "repeats": [{"of": "a calculation of field gradients", "report": ["Where the record gives no value, any figure that this repeat has for it isn't a value either.", "Electric field gradients at Al, by VASP in r²SCAN, for the crystal at rest. Vzz is the tensor's principal value of largest size, in 10²¹ V/m², and η its asymmetry. C_Q is the size of eQVzz/h, for ²⁷Al, which has spin 5/2 and Q = +146.6 mb. Every atom is held where it was in our DFT code's calculation of the field gradients.", "Al: Vzz = +0.41 along c (towards a neighbouring Ge) and η = 0, so ²⁷Al has C_Q = 1.45 MHz and its highest NQR line at 0.434 MHz.", "Vzz at other sites: Ru1 −0.22, Ru2 −1.08, Ru3 +0.32, Ge1 +0.20, Ge2 −0.56.", "In our tests in r²SCAN, gradients of under 10²¹ V/m² differed between the two codes by 0.09 × 10²¹ or more at one site in ten.", "The number of sites follows from the structure, which the repeat holds, so it isn't checked."]}], "notes_on_the_results": {"notes": ["In 10²¹ V/m², Vzz comes out as +0.13 (asymmetry 0.00) at Ru3. That isn't given as a value, since it changes much with the k-points.", "By Löwdin's projections, Al's p orbital along the axis of Vzz holds 0.69 electrons, and the two across it 0.72 each on average. These counts move charge from anions to cations, so they compare only between sites with like neighbours, and to about 0.03 electron. In our tests an imbalance of under 0.2 electron followed the gradient poorly.", "At Ru1, Ru2, Ge1 and Ge2, a coarser mesh of k-points may change the gradient by up to a quarter, or by 0.04 × 10²¹ V/m² where it is small."]}, "run_times": {"this_property": ["Our DFT code, r²SCAN single point with electric field gradients (10 atoms, 2,888 k-points): 20 s on 16 vCPUs (Intel Xeon).", "Our DFT code, r²SCAN single point with electric field gradients (10 atoms, 1,350 k-points): 30 s on 4 vCPUs (AMD EPYC).", "Our DFT code, r²SCAN single point (10 atoms, 676 k-points): 22 s on 4 vCPUs (AMD EPYC).", "Together these used 8.8 vCPU-minutes."]}}